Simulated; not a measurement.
{"formula": "La2Pd3PtGa4", "space_group": "P-4m2", "property": "relaxed structure and formation energy", "method": {"name": "r²SCAN", "program": "our DFT code", "known_error": "On alloys and other crystals with few anions or none in our tests, it missed measured formation enthalpies by 0.05 eV per atom and volumes by 1.5% on average. Its competing phases and elements may have used any of our builds. Put on one zero, their energies agreed within 0.13 meV per atom in nine of ten, but about one magnetic run in fifty ended in another state."}, "notes": ["A learned potential took the relaxation's first steps, and DFT finished it. No distortion of lower symmetry was looked for, except any that an order of spins or orbitals brings, so the crystal may be unstable against one.", "The values with spin–orbit coupling rest on a further run, with no atom moved. All the others leave it out.", "The hull is built from a list of measured and predicted phases of these elements, in the same method. Most of those were relaxed by a learned potential and then loosely by DFT, which in a few left the potential's cell as it was.", "In our tests the cohesive energies of 22 transition metals missed by 0.4 eV per atom on average, and a compound carries its elements' errors in proportion.", "The states at the Fermi level are averaged over about 0.1 eV.", "A label such as Pd1 counts that element's sites, in the structure's order.", "The formation energy is relative to double hcp La, fcc Pd (ferromagnetic in r²SCAN, unlike the real metal; the moments lower that metal by about 10 meV per Pd atom), fcc Pt and α-Ga.", "Our list of phases has no other structure of this formula, so none was compared."], "structure": {"cell": {"a": 4.4, "c": 10.109}, "sites": [["La", "2g", 0, 0.5, 0.2502], ["Pd", "1a", 0, 0, 0], ["Pd", "2g", 0, 0.5, 0.6284], ["Pt", "1b", 0.5, 0.5, 0], ["Ga", "1c", 0.5, 0.5, 0.5], ["Ga", "1d", 0, 0, 0.5], ["Ga", "2g", 0, 0.5, 0.8754]], "relaxed_in": "r²SCAN", "before_relaxation": {"source": "a calculated one from the Alexandria database", "space_group": "P-4m2", "cell": {"a": 4.431, "c": 10.161}, "sites": [["La", "2g", 0, 0.5, 0.2509], ["Pd", "1a", 0, 0, 0], ["Pd", "2g", 0, 0.5, 0.628], ["Pt", "1b", 0.5, 0.5, 0], ["Ga", "1c", 0.5, 0.5, 0.5], ["Ga", "1d", 0, 0, 0.5], ["Ga", "2g", 0, 0.5, 0.8747]]}}, "values": {"formation_energy_eV_per_atom": -0.917, "energy_above_hull_meV_per_atom": 20, "cohesive_energy_eV_per_atom": 4.64, "band_gap_eV": 0.0, "states_at_fermi_level_per_eV_per_atom": 0.65, "unenhanced_sommerfeld_coefficient_mJ_per_K2_per_mol_of_atoms": 1.52, "density_g_per_cm3": 9.09, "volume_Å3_per_atom": 19.58, "magnetic_order": "none", "formation_energy_with_spin_orbit_eV_per_atom": -0.911, "band_gap_with_spin_orbit_eV": 0.0, "states_at_fermi_level_with_spin_orbit_per_eV_per_atom": 0.63, "dimensions_of_bonding": 3, "is_polar": false, "nearest_neighbours_Å": {"Pd–Ga": 2.5, "Pt–Ga": 2.54, "La–Pd": 3.34}, "neighbours": {"La": "6 Pd (4 at 3.34 and 2 at 3.35 Å), 8 Ga (4 at 3.35 and 4 at 3.36 Å) and 2 Pt at 3.35 Å", "Pd1": "4 Ga at 2.54 Å, 4 Pt at 3.11 Å and 4 La at 3.35 Å [distorted cuboctahedron]", "Pd2": "5 Ga (1 at 2.50 and 4 at 2.55 Å) and 4 La at 3.34 Å", "Pt": "4 Ga at 2.54 Å, 4 Pd at 3.11 Å and 4 La at 3.35 Å [distorted cuboctahedron]", "Ga1 and Ga2": "4 Pd at 2.55 Å, 4 Ga at 3.11 Å and 4 La at 3.35 Å", "Ga3": "3 Pd (1 at 2.50 and 2 at 2.54 Å), 2 Pt at 2.54 Å and 4 La at 3.36 Å"}, "lowest_mixture_of_other_formulas": [{"formula": "LaPd2Ga2", "space_group": "P4/nmm", "share_of_atoms": 0.5, "formation_energy_eV_per_atom": -0.87, "structure_is_from": "the Materials Project"}, {"formula": "LaPdPtGa2", "space_group": "P4/nmm", "share_of_atoms": 0.5, "formation_energy_eV_per_atom": -1.002, "structure_is_from": "OQMD"}], "energy_above_that_mixture_meV_per_atom": 20}, "repeats": [{"of": "relaxation and ground state", "report": ["VASP relaxed La₂Pd₃PtGa₄ again in r²SCAN, from our DFT code's structure but with its own starting spins, with VASP's own PAW files and energies of the elements. Our DFT code's values are in brackets.", "It has space group P-4m2, with a = 4.384 Å (4.400 Å), c = 10.180 Å (10.109 Å), and no atom shifted by more than 0.007 Å within the cell.", "Formation energy: −0.916 eV per atom (−0.917).", "Volume: 19.57 Å³ per atom (19.58).", "Gap: 0.00 eV (0.00)."], "run_times": {"this_calculation": ["The learned potential PET-OMat, finite-difference Hessian to precondition DFT's relaxation (10 atoms): 11 s on 4 vCPUs (AMD EPYC)."]}}], "notes_on_the_results": {"notes": ["No lower state came from starting with parallel or opposed spins."]}, "run_times": {"relaxation_and_ground_state": ["The learned potential PET-MAD, first guess at the structure, which DFT may not use (10 atoms): 14 s on 4 vCPUs (AMD EPYC).", "Our DFT code, r²SCAN single point, 8 runs (10 atoms): from 13 s (196 k-points, light settings) to 33 s (192 k-points, spin-polarised, light settings) on 4 vCPUs (AMD EPYC), summing to 3.0 min.", "Our DFT code, r²SCAN single point, 4 runs (20 atoms, spin-polarised, light settings): from 18 s (98 k-points) to 28 s (96 k-points) on 16 vCPUs (AMD EPYC), summing to 89 s.", "Our DFT code, r²SCAN relaxation (10 atoms, 196 k-points, 5 steps): 25 s on 4 vCPUs (AMD EPYC).", "Our DFT code, r²SCAN single point with band energies (10 atoms, 256 k-points, bands at 115 k-points): 17 s on 16 vCPUs (AMD EPYC).", "Our DFT code, r²SCAN single point with density of states (10 atoms, 147 k-points, 1,176-point k-mesh for the density of states): 12 s on 16 vCPUs (AMD EPYC).", "Our DFT code, r²SCAN+SOC single point with density of states (10 atoms, 147 k-points, 1,176-point k-mesh for the density of states): 36 s on 16 vCPUs (AMD EPYC).", "Together these used 56 vCPU-minutes."]}}